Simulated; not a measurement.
{"formula": "La6PtO12", "space_group": "R-3", "property": "band gap and magnetic moments under pressure", "method": {"name": "r²SCAN, from cells of slightly less and more volume with the shape and atoms relaxed, at 0 K", "program": "dft", "known_error": "In our tests of r²SCAN on nine mostly stiff crystals without moments, the gap's dE/d ln V was on average 1.0 eV from the measured one and its dE/dP 7 meV per GPa, though a soft crystal's error per GPa can be many times that, and those tests say nothing of a magnet's slopes."}, "notes": ["The remaining notes are on the crystal's structure and ground state.", "The ground state's two gaps alone don't show whether spin–orbit coupling has inverted the bands.", "The magnetic orders were compared without spin–orbit coupling, which is strong on Pt, and can change which is lowest.", "r²SCAN can choose the wrong magnetic order, or give one to a crystal that really has none."], "caution": "Some of these results are doubtful; see the notes after them.", "values": {"gap_slope_with_pressure_meV_per_GPa": -9.2, "gap_slope_with_log_volume_eV": 1.14, "least_direct_gap_slope_with_log_volume_eV": 1.0, "log_moment_slope_with_log_volume": 0.03, "hydrostatic_bulk_modulus_GPa": 125}, "structure": {"cell": {"a": 10.319, "c": 9.938}, "sites": [["La", "18f", 0.0478, 0.2557, 0.6488], ["Pt", "3a", 0, 0, 0], ["O", "18f", 0.0377, 0.2279, 0.405], ["O", "18f", 0.0432, 0.1802, 0.894]], "relaxed_in": "r²SCAN", "starting_structure": "a calculated one from the Alexandria database"}, "ground_state": {"method": "r²SCAN", "program": "dft", "energy_above_hull_meV_per_atom": 51, "band_gap_eV": 0.15, "band_gap_with_spin_orbit_eV": 0.2, "magnetic_order": "ferromagnetic"}, "notes_on_the_results": {"notes": ["With 1% less and more volume (steps of 0.01 in ln V), and the shape and atoms relaxed, in the same magnetic order, the pressure changes by +1.28 and −1.21 GPa, which is a bulk modulus of 125 GPa. Each 1% of volume changes a by 0.32% and c by 0.35%.", "The r²SCAN gap changes by −10 meV when squeezed and by +13 meV when stretched, so dE/d ln V is 1.14 eV and dE/dP is −9.2 meV per GPa.", "The least direct gap changes by −9 meV when squeezed and by +11 meV when stretched, so its dE/d ln V is 1.00 eV and its dE/dP is −8.0 meV per GPa.", "The integral of the spin density's size, which is 0.11 μB per atom, changes by −0.03% when squeezed and by +0.02% when stretched, so d ln m/d ln V is 0.03. The net moment doesn't change.", "A slope of under 1 eV in the volume is within the method's error, so even its sign is unsure.", "Spin–orbit coupling may invert the bands, and these values, which leave it out, could then be far off.", "The remaining notes are on the crystal's structure and ground state.", "A distortion to a lower symmetry strains the crystal by up to 0.5% and shifts atoms by up to 0.06 Å, which is averaged out in the structure that is given.", "Without a U, the gap in r²SCAN of a compound with moments on an open d shell can be several times too narrow.", "By the formula's charges, its Pt has four 5d electrons, and in an octahedron spin–orbit coupling usually leaves such an ion with no moment (J = 0). So the real crystal may well have no moments on Pt, and no order of them. In our tests K₂OsBr₆ and Ba₂YIrO₆ kept their moments even with the coupling, though both are really non-magnetic (Warzanowski et al., doi:10.1103/PhysRevB.108.125120, 2023; and Hammerath et al., arXiv:1707.06027, 2017)."]}, "run_times": {"this_property": ["r²SCAN relaxation in a fixed cell, 9 runs (19 atoms, 144 k-points, spin-polarised): from 35 s (1 step) to 1.7 min (6 steps) on 16 vCPUs (AMD EPYC), summing to 12 min.", "r²SCAN single point with band energies, 3 runs (19 atoms, 144 k-points, bands at 248 k-points, spin-polarised): 58 to 84 s each on 16 vCPUs (AMD EPYC), summing to 3.4 min.", "Together these used 4.1 vCPU-hours."]}}